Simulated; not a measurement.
{"formula": "KLaPuCl6", "space_group": "P-31c", "property": "relaxed structure and formation energy", "method": {"name": "r²SCAN+U (U = 1 eV on Pu)", "program": "dft", "known_error": "On 18 oxides and halides of Np and Pu in our tests, each left out of the fit of its elements' energies, it missed measured formation enthalpies by 0.04 eV per atom on average, but, partly against estimated enthalpies, it put some halides 0.05 to 0.27 too low."}, "notes": ["A learned potential took the relaxation's first steps, and DFT finished it. No distortion of lower symmetry was looked for, except any that an order of spins or orbitals brings, so the crystal may be unstable against one.", "The values with spin–orbit coupling rest on a further run, with no atom moved and the spins started along c. All the others leave it out.", "The hull is built from a list of measured and predicted phases of these elements, in the same method. Most of those were relaxed by a learned potential and then loosely by DFT, which in a few left the potential's cell as it was.", "The energies of the metals with a U, and of O₂, F₂ and Cl₂, each have a shift that is fitted to measured formation enthalpies.", "The density takes Pu's mass number as 244.", "The formation energy is relative to bcc K, double hcp La, Pu's fitted energy and Cl₂'s fitted energy.", "Our list of phases has no other structure of this formula, so none was compared.", "The moments on plutonium are the spins alone, without the orbital moment, which opposes the spin and is usually as large or larger. The real moments on plutonium, and their order, may be quite different, or they may vanish. With five 5f electrons plutonium's real moment is about 1 μB at most, and with six it is zero, so a larger spin here doesn't mean a larger real moment.", "Plutonium has no stable isotope, so this crystal is radioactive.", "Its two gaps alone don't show whether spin–orbit coupling has inverted the bands.", "The formation energy isn't corrected for spin–orbit coupling.", "In our tests on NpO₂ and PuO₂, the gap in r²SCAN+U was 0.9 to 1.4 eV too narrow (against the measured gaps in McCleskey et al., J. Appl. Phys. 113, 013515, 2013).", "With spin–orbit coupling a gap in r²SCAN+U is usually too narrow, unless the bands are inverted, so it needn't be nearer the real one than the gap without.", "r²SCAN+U can choose the wrong magnetic order, or give one to a crystal that really has none."], "caution": "Some of these results are doubtful; see the notes after them.", "values": {"formation_energy_eV_per_atom": -2.457, "energy_above_hull_meV_per_atom": 51, "band_gap_eV": 0.72, "gap_is_direct": true, "least_direct_gap_eV": 0.72, "density_g_per_cm3": 3.4, "volume_Å3_per_atom": 34.47, "magnetic_order": "ferromagnetic", "kind_of_order_is_decided_in_this_method": false, "net_moment_μB_per_formula_unit": 6.0, "band_gap_with_spin_orbit_eV": 0.44, "dimensions_of_bonding": 3, "is_polar": false, "nearest_neighbours_Å": {"La–Cl": 2.81, "Pu–Cl": 2.86, "K–Cl": 3.17}, "neighbours": {"K": "6 Cl at 3.17 Å [KCl₆ octahedron, angles 86 to 94°]", "La": "6 Cl at 2.81 Å [LaCl₆ octahedron, angles 82 to 93°]", "Pu": "6 Cl at 2.86 Å [PuCl₆ octahedron, angles 81 to 94°]", "Cl": "1 La at 2.81 Å, 1 Pu at 2.86 Å and 1 K at 3.17 Å"}, "lowest_mixture_of_other_formulas": [{"formula": "K2LaCl5", "space_group": "Pnma", "share_of_atoms": 0.444, "formation_energy_eV_per_atom": -2.54, "structure_is_from": "the Materials Project"}, {"formula": "Pu2Cl5", "space_group": "C2/c", "share_of_atoms": 0.311, "formation_energy_eV_per_atom": -2.451, "structure_is_from": "OQMD"}, {"formula": "LaCl3", "space_group": "P6_3/m", "share_of_atoms": 0.222, "formation_energy_eV_per_atom": -2.776, "structure_is_from": "the Materials Project"}, {"formula": "Pu", "share_of_atoms": 0.022}], "energy_above_that_mixture_meV_per_atom": 51}, "structure": {"cell": {"a": 7.444, "c": 12.929}, "sites": [["K", "2b", 0, 0, 0], ["La", "2c", "1/3", "2/3", 0.25], ["Pu", "2d", "2/3", "1/3", 0.25], ["Cl", "12i", 0.0054, 0.3618, 0.1318]], "relaxed_in": "r²SCAN+U (U = 1 eV on Pu)", "before_relaxation": {"source": "a calculated one from the Alexandria database", "space_group": "P-31c", "cell": {"a": 7.37, "c": 13.602}, "sites": [["K", "2b", 0, 0, 0], ["La", "2c", "1/3", "2/3", 0.25], ["Pu", "2d", "2/3", "1/3", 0.25], ["Cl", "12i", 0.0004, 0.3615, 0.1354]]}}, "notes_on_the_results": {"notes": ["Through its 6 Cl, La shares edges with 3 Pu. Through its 6 Cl, Pu shares edges with 3 La. That count leaves out K.", "The lowest calculated mixture of competing phases rests on the fitted energy of Pu, with which that metal's compounds can be off by 1 eV for each of its atoms. Alloys and other metal-rich compounds of Pu are left out in r²SCAN+U, and one of them might lower the mixture.", "The magnetic order is undecided, since the lowest states are too close to rank with confidence. The spins lie 7.4 Å or more apart and hardly couple, so they would be paramagnetic at all but the lowest temperatures.", "Occupations of the f shells' natural orbitals, out of 1 for each spin, with U = 1 eV on Pu: Pu, majority 0.99 × 3, 0.98, 0.95 × 2, 0.03 and minority 0.02, 0.01 × 5, 0.00. These 5f orbitals are found without spin–orbit coupling, which would mix them, so the real states are combinations of them.", "The electrons with a U may settle in several states, and this is the lowest that a search found in this cell.", "The band gap is direct, at M. Both edges of the gap belong to the majority spin."]}, "run_times": {"relaxation_and_ground_state": ["The learned potential PET-OMat, first guess at the structure, which DFT may not use (18 atoms): 7 s on 4 vCPUs (AMD EPYC).", "r²SCAN+U single point, 4 runs (18 atoms, spin-polarised): from 40 s (12 k-points, light settings) to 93 s (32 k-points) on 4 vCPUs (Intel Xeon), summing to 4.5 min.", "r²SCAN+U single point, 10 runs (spin-polarised): from 24 s (18 atoms, 48 k-points, light settings) to 1.8 min (36 atoms, 32 k-points, light settings) on 16 vCPUs, summing to 8.7 min.", "r²SCAN+U search for the lowest filling of the orbitals, 2 runs (18 atoms, 2×2×2 k-mesh, spin-polarised, light settings): 34 to 43 s each on 4 vCPUs (Intel Xeon).", "r²SCAN+U relaxation (18 atoms, 48 k-points, spin-polarised, 7 steps): 2.7 min on 16 vCPUs (Intel Xeon).", "r²SCAN+U single point with band energies, 3 runs (18 atoms, spin-polarised): from 35 s (32 k-points, bands at 16 k-points) to 85 s (75 k-points, bands at 53 k-points) on 16 vCPUs (Intel Xeon), summing to 3.0 min.", "r²SCAN+U+SOC single point with band energies, 2 runs (18 atoms, 32 k-points): 7.9 min (bands at 16 k-points) and 19 min (with a search for the band edges over many further k-points) on 16 vCPUs (Intel Xeon).", "Together these used 11 vCPU-hours."]}}